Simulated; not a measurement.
{"formula": "ZrTiGe", "space_group": "P-62m", "property": "relaxed structure and formation energy", "method": {"name": "r²SCAN", "program": "dft", "known_error": "On alloys and other crystals with few anions or none in our tests, it missed measured formation enthalpies by 0.05 eV per atom and volumes by 1.5% on average. Its competing phases and elements may have used one too. Put on one zero, their energies agreed within 0.13 meV per atom in nine of ten, but about one magnetic run in fifty ended in another state."}, "notes": ["A learned potential took the relaxation's first steps, and DFT finished it. No distortion of lower symmetry was looked for, except any that an order of spins or orbitals brings, so the crystal may be unstable against one.", "The hull is built from a list of measured and predicted phases of these elements, in the same method. Most of those were relaxed by a learned potential and then loosely by DFT, which in a few left the potential's cell as it was.", "In our tests the cohesive energies of 22 transition metals missed by 0.4 eV per atom on average, and a compound carries its elements' errors in proportion.", "The states at the Fermi level are averaged over about 0.1 eV.", "A label such as Ge1 counts that element's sites, in the structure's order.", "The formation energy is relative to ω-Zr (lower in r²SCAN than its usual form), ω-Ti (lower in r²SCAN than its usual form) and diamond Ge."], "structure": {"cell": {"a": 7.097, "c": 3.738}, "sites": [["Zr", "3f", 0.4058, 0, 0], ["Ti", "3g", 0.7514, 0, 0.5], ["Ge", "1a", 0, 0, 0], ["Ge", "2d", "1/3", "2/3", 0.5]], "relaxed_in": "r²SCAN", "before_relaxation": {"source": "a calculated one from the Open Quantum Materials Database", "space_group": "P-62m", "cell": {"a": 7.11, "c": 3.736}, "sites": [["Zr", "3f", 0.4054, 0, 0], ["Ti", "3g", 0.7501, 0, 0.5], ["Ge", "1a", 0, 0, 0], ["Ge", "2d", "1/3", "2/3", 0.5]]}}, "values": {"formation_energy_eV_per_atom": -0.822, "energy_above_hull_meV_per_atom": 8, "cohesive_energy_eV_per_atom": 5.57, "band_gap_eV": 0.0, "states_at_fermi_level_per_eV_per_atom": 0.55, "unenhanced_sommerfeld_coefficient_mJ_per_K2_per_mol_of_atoms": 1.29, "density_g_per_cm3": 6.47, "volume_Å3_per_atom": 18.11, "magnetic_order": "none", "dimensions_of_bonding": 3, "is_polar": false, "nearest_neighbours_Å": {"Ti–Ge": 2.57, "Zr–Ge": 2.85}, "neighbours": {"Zr": "5 Ge (4 at 2.85 and 1 at 2.88 Å), 6 Ti (2 at 3.08 and 4 at 3.13 Å) and 6 Zr (4 at 3.73 and 2 at 3.74 Å)", "Ti": "4 Ge (2 at 2.57 and 2 at 2.72 Å), 2 Ti at 3.06 Å and 6 Zr (2 at 3.08 and 4 at 3.13 Å)", "Ge1": "6 Ti at 2.57 Å and 3 Zr at 2.88 Å", "Ge2": "3 Ti at 2.72 Å and 6 Zr at 2.85 Å"}, "shortest_distances_of_other_pairs_Å": {"Ge–Ge": 3.74}, "lowest_mixture_of_other_formulas": [{"formula": "Zr3Ti2Ge3", "space_group": "P6_3/mcm", "share_of_atoms": 0.667, "formation_energy_eV_per_atom": -0.871, "structure_is_from": "OQMD"}, {"formula": "ZrTi2Ge", "space_group": "Cmcm", "share_of_atoms": 0.333, "formation_energy_eV_per_atom": -0.619, "structure_is_from": "Alexandria"}], "energy_above_that_mixture_meV_per_atom": -36}, "notes_on_the_results": {"notes": ["The crystal lies 8 meV per atom above another structure of this formula, one from our own calculations in space group P4/nmm. That structure has a formation energy of −0.831 eV per atom and 18.2 Å³ per atom, and is listed with 6 atoms in its primitive cell. On its own mesh of k-points, that structure's gap is zero in r²SCAN.", "The relaxed crystal is itself among the listed phases, one from OQMD.", "No lower state came from starting with parallel or opposed spins."]}, "run_times": {"relaxation_and_ground_state": ["The learned potential PET-MAD, first guess at the structure, which DFT may not use (9 atoms): 12 s on 4 vCPUs (AMD EPYC).", "r²SCAN single point, 9 runs: from 13 s (9 atoms, 250 k-points, light settings) to 43 s (18 atoms, 5×5×5 k-mesh, spin-polarised, light settings) on 4 vCPUs (AMD EPYC), summing to 3.5 min.", "r²SCAN single point, 3 runs (18 atoms, 180 k-points, spin-polarised, light settings): 31 to 43 s each on 16 vCPUs (AMD EPYC), summing to 1.8 min.", "r²SCAN relaxation (9 atoms, 270 k-points, 6 steps): 32 s on 4 vCPUs (AMD EPYC).", "r²SCAN single point with band energies (9 atoms, 396 k-points, bands at 148 k-points): 13 s on 16 vCPUs (AMD EPYC).", "Together these used 50 vCPU-minutes."]}}